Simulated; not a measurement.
{"formula": "Ca2Si", "space_group": "Pnma", "property": "point defect", "of": {"defect": "interstitial Li"}, "method": {"name": "r²SCAN supercell at one k-point, searched from several starting structures in PBEsol, corrected for its size, and set against HSE06's band edges", "program": "VASP 6.6.1, with our DFT code for the band edges and the permittivity, and pydefect 0.10.1 for the correction", "known_error": "This sort of defect wasn't checked systematically, but donors' levels deeper than 0.1 eV were 0.4 eV from measured ones on average, and anion vacancies' 0.6 eV; formation energies were 0.5 eV off for Schottky and Frenkel pairs, nearly all in halides, and a like calculation of neutral oxygen vacancies was 0.8 eV off."}, "notes": ["Charges from +1 to −1 were calculated, in a supercell of 48 atoms whose images lie 11.8 Å apart. There, at one mean-value k-point, away from Γ, VASP relaxed eight defect structures with PBEsol, and then, with r²SCAN, the best at each charge that the defect held. A relaxation stops, often at its first step in the second functional, once it is predicted to gain under 4 meV more in the first or 8 meV in the second, and that gain is counted. One that runs out of steps may have up to 50 meV left. The size correction (after Kumagai and Oba) uses a static permittivity of 23 to 27 by axis, from our DFT code's perturbation theory with r²SCAN. That functional gives this crystal a direct gap of only 0.54 eV, so the permittivity is a rough one, from a coarse k-mesh that avoids the points of high symmetry.", "Only its likeliest places were calculated, so a lower one may have been missed. Only the nearest neighbours are listed, so longer bonds may be left out."], "values": {"host_band_gap_eV": 0.71, "stable_charges": [1, 0], "transition_levels": [{"charges": "+1/0", "above_valence_band_eV": 0.7, "below_conduction_band_eV": 0.01, "kind": "shallow donor"}], "formation_energy_with_fermi_level_at_valence_band_top_eV": {"+1": 0.38, "0": 1.08}, "formation_energy_with_fermi_level_in_mid_gap_eV": 0.74, "growth_for_these_energies": {"favours_the_defect": "most", "chemical_potentials_from_elements_at_0_K_eV": {"Li": 0.0}, "in_equilibrium_with": ["elemental Li"]}}, "structure": {"cell": {"a": 7.619, "b": 4.815, "c": 9.007}, "sites": [["Ca", "4c", 0.0194, 0.25, 0.1776], ["Ca", "4c", 0.1537, 0.25, 0.5751], ["Si", "4c", 0.2534, 0.25, 0.8958]], "relaxed_in": "r²SCAN", "starting_structure": "a calculated one from the Materials Project"}, "ground_state": {"method": "r²SCAN", "program": "our DFT code", "energy_above_hull_meV_per_atom": 0, "magnetic_order": "none"}, "notes_on_the_results": {"notes": ["Aligned by the mean electrostatic potential, HSE06's valence-band top lies 0.10 eV below r²SCAN's, and its conduction-band bottom 0.07 eV above r²SCAN's, whose gap is 0.54 eV with the supercell's settings. Unless it is said below, a deep level stays put while those edges move, so its depth changes by that edge's shift.", "The level (+1/0) is shallow: no deeper state of its electron was found by a search that began in PBEsol, and a hydrogen-like model with a calculated band mass of 0.3 free-electron masses binds it by under 0.01 eV.", "At a charge of +1, it has 2 Si at 2.45 to 2.75 Å and 4 Ca at 2.67 to 2.93 Å.", "The remaining notes are on the crystal's structure and ground state.", "At its size, the gap in r²SCAN is typically 20 to 40% too narrow, by our tests, and can be under half the real one."]}, "run_times": {"this_property": ["Our DFT code, r²SCAN single point (12 atoms, 45 k-points): 7 s on 4 vCPUs (AMD EPYC).", "Our DFT code, HSE06 single point with band energies (12 atoms, 54 k-points, bands at 2 k-points): 88 s on 16 vCPUs (AMD EPYC).", "Our DFT code, r²SCAN single point with band energies (12 atoms, 72 k-points, bands at 4 k-points): 14 s on 4 vCPUs (AMD EPYC).", "Our DFT code, r²SCAN DFPT permittivity and Born charges with their ground state (12 atoms, 45 k-points): 2.3 min on 16 vCPUs (AMD EPYC).", "Our DFT code, r²SCAN DFPT Γ-point phonons with their ground state (12 atoms, 45 k-points): 6.8 min on 16 vCPUs (AMD EPYC).", "pydefect, finite-size charge corrections, 8 runs: 2 s each on 4 vCPUs (AMD EPYC), summing to 16 s.", "Its runs, timed or not, include those on the perfect crystal, and any on an element, but not those behind its hull of competing phases."]}}